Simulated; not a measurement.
{"formula": "KU(PO4)2", "space_group": "R-3", "property": "relaxed structure and formation energy", "method": {"name": "r²SCAN+U (U = 1 eV on uranium)", "program": "dft", "known_error": "On oxides and halides of Ce and uranium in our tests, it missed measured formation enthalpies by 0.04 eV per atom on average."}, "notes": ["A learned potential took the relaxation's first steps, and DFT finished it. No distortion of lower symmetry was looked for, except any that an order of spins or orbitals brings, so the crystal may be unstable against one.", "The values with spin–orbit coupling rest on a further run, with no atom moved and the spins started along c. All the others leave it out.", "The hull is built from a list of measured and predicted phases of these elements, in the same method. Most of those were relaxed by a learned potential and then loosely by DFT, which in a few left the potential's cell as it was.", "The energies of the metals with a U, and of O₂, F₂ and Cl₂, each have a shift that is fitted to measured formation enthalpies.", "A label such as O1 counts that element's sites, in the structure's order.", "Our list of phases has no other structure of this formula, so none was compared.", "The moments on uranium are the spins alone, without the orbital moment, which opposes the spin and is usually as large or larger. The real moments on uranium, and their order, may be quite different, or they may vanish.", "Uranium has no stable isotope, so this crystal is radioactive.", "The formation energy isn't corrected for spin–orbit coupling.", "In our tests on UO₂, CeO₂ and CeF₃, the gap in r²SCAN+U was about 1 to 3 eV too narrow (against the measured gaps in Chen and Kaltsoyannis, J. Phys. Chem. C 126, 11426, 2022; Lukens et al., Chemical Science, 2023; and Itoh et al., Journal of Luminescence, 2009).", "With spin–orbit coupling a gap in r²SCAN+U is usually too narrow, so it needn't be nearer the real one than the gap without.", "r²SCAN+U can choose the wrong magnetic order, or give one to a crystal that really has none."], "caution": "Some of these results are doubtful; see the notes after them.", "structure": {"cell": {"a": 5.09, "c": 24.52}, "sites": [["K", "3a", 0, 0, 0], ["U", "3b", 0, 0, 0.5], ["P", "6c", 0, 0, 0.2439], ["O", "6c", 0, 0, 0.304], ["O", "18f", 0.0363, 0.4002, 0.8853]], "relaxed_in": "r²SCAN+U (U = 1 eV on uranium)", "before_relaxation": {"source": "a calculated one, made by putting other elements into a structure from the Materials Project or the Crystallography Open Database and relaxing it with the learned potential PET-OMat", "space_group": "R-3", "cell": {"a": 5.191, "c": 26.395}, "sites": [["K", "3a", 0, 0, 0], ["U", "3b", 0, 0, 0.5], ["P", "6c", 0, 0, 0.2391], ["O", "6c", 0, 0, 0.2956], ["O", "18f", 0.0327, 0.4147, 0.8822]]}}, "values": {"formation_energy_eV_per_atom": -2.819, "energy_above_hull_meV_per_atom": 10, "band_gap_eV": 2.71, "gap_is_direct": true, "least_direct_gap_eV": 2.71, "density_g_per_cm3": 4.23, "volume_Å3_per_atom": 15.28, "magnetic_order": "ferromagnetic", "kind_of_order_is_decided_in_this_method": false, "net_moment_μB_per_formula_unit": 1.0, "band_gap_with_spin_orbit_eV": 2.38, "dimensions_of_bonding": 3, "is_polar": false, "nearest_neighbours_Å": {"P–O": 1.48, "U–O": 2.15, "K–O": 3.03}, "neighbours": {"K": "12 O (6 at 3.03 and 6 at 3.42 Å)", "U": "6 O at 2.15 Å [UO₆ octahedron]", "P": "4 O (1 at 1.48 and 3 at 1.57 Å)", "O1": "1 P at 1.48 Å and 3 K at 3.03 Å", "O2": "1 P at 1.57 Å, 1 U at 2.15 Å and 1 K at 3.42 Å"}, "shortest_distances_of_other_pairs_Å": {"K–P": 3.67}, "lowest_mixture_of_other_formulas": [{"formula": "UO(PO4)", "space_group": "C2/c", "share_of_atoms": 0.583, "formation_energy_eV_per_atom": -3.037, "structure_is_by_analogy": true}, {"formula": "KPO3", "space_group": "P2_1/c", "share_of_atoms": 0.417, "formation_energy_eV_per_atom": -2.539, "structure_is_from": "the Materials Project"}], "energy_above_that_mixture_meV_per_atom": 10}, "notes_on_the_results": {"notes": ["The lowest orders that were compared lie within 1 meV per magnetic atom of each other, so in this method the crystal would order only below about 10 K, if at all, unless other pairs of spins couple more strongly.", "Through its 6 O, U shares corners with 6 P. Through its 4 O, P shares corners with 3 U. That count leaves out K.", "The formation energy is relative to bcc K, uranium's fitted energy, black P (measured enthalpies usually start from red P or else from white P, which lies higher) and O₂'s fitted energy.", "The magnetic order is undecided, since the lowest states are too close to rank with confidence.", "Occupations of the f shells' natural orbitals, out of 1 for each spin, with U = 1 eV on uranium: U, majority 0.99, 0.22, 0.20 × 2, 0.08 × 2, 0.06 and minority 0.16, 0.15 × 2, 0.08 × 2, 0.06, 0.00. These 5f orbitals are found without spin–orbit coupling, which would mix them, so the real states are combinations of them.", "The electrons with a U may settle in several states, and this is the lowest that a search found in this cell.", "The band gap is direct, at the zone-boundary point k = (0, 0, 1.5). Both edges of the gap belong to the majority spin. The valence bands are as high at Γ, to within 0.01 eV. Here k is in the reciprocal axes of the conventional cell."]}, "run_times": {"relaxation_and_ground_state": ["r²SCAN+U single point, 10 runs: from 8 s (12 atoms, 32 k-points, light settings) to 31 s (24 atoms, 16 k-points, spin-polarised, light settings) on 4 vCPUs (AMD EPYC), summing to 2.5 min.", "r²SCAN+U single point, 5 runs (spin-polarised): from 7 s (24 atoms, 64 k-points, light settings) to 38 s (24 atoms, 121 k-points) on 16 vCPUs, summing to 96 s.", "r²SCAN+U search for the lowest filling of the orbitals, 2 runs (12 atoms, 16 k-points, spin-polarised, light settings): 7 to 34 s each on 4 vCPUs (AMD EPYC).", "r²SCAN+U relaxation, 3 runs (spin-polarised): from 23 s (24 atoms, 25 k-points, 2 steps) to 2.6 min (24 atoms, 25 k-points, 18 steps) on 16 vCPUs (AMD EPYC), summing to 3.7 min.", "r²SCAN+U single point with band energies, 2 runs (12 atoms, 242 k-points, spin-polarised): 15 s (bands at 7 k-points) and 17 s (bands at 46 k-points) on 16 vCPUs (AMD EPYC).", "r²SCAN+U single point with band energies (12 atoms, 32 k-points, bands at 10 k-points, spin-polarised): 23 s on 4 vCPUs (AMD EPYC).", "r²SCAN+U+SOC single point with band energies, 2 runs (12 atoms, 32 k-points): 17 s (bands at 10 k-points) and 88 s (with a search for the band edges over many further k-points) on 16 vCPUs (AMD EPYC).", "Together these used 2.3 vCPU-hours."]}}